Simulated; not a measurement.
{"formula": "C7H10N2", "space_group": "P2_1/c", "property": "band gap under pressure", "method": {"name": "r²SCAN+rVV10, from cells of slightly less and more volume with the shape and atoms relaxed, at 0 K", "program": "dft", "known_error": "In our tests of r²SCAN on nine mostly stiff crystals without moments, the gap's dE/d ln V was on average 1.0 eV from the measured one and its dE/dP 7 meV per GPa, though a soft crystal's error per GPa can be many times that."}, "notes": ["Its molecules, chains or layers are only weakly bound to one another, so the modulus, and any slope per GPa, is rough.", "The remaining notes are on the crystal's structure and ground state.", "In a crystal of molecules, the gap in r²SCAN+rVV10 was typically 35 to 45% narrower than by G₀W₀ in our tests."], "caution": "Some of these results are doubtful; see the notes after them.", "values": {"gap_slope_with_pressure_meV_per_GPa": -80.6, "gap_slope_with_log_volume_eV": 0.95, "least_direct_gap_slope_with_log_volume_eV": 0.89, "hydrostatic_bulk_modulus_GPa": 11.8}, "structure": {"cell": {"a": 11.506, "b": 7.467, "c": 7.603, "beta": 89.79}, "sites": [["C", "4e", 0.0984, 0.1721, 0.3302], ["C", "4e", 0.1572, 0.5563, 0.6036], ["C", "4e", 0.1883, 0.0594, 0.2398], ["C", "4e", 0.2391, 0.6629, 0.5196], ["C", "4e", 0.3046, 0.0664, 0.2939], ["C", "4e", 0.3546, 0.6537, 0.5717], ["C", "4e", 0.3886, 0.5401, 0.7077], ["H", "4e", 0.0128, 0.1514, 0.2725], ["H", "4e", 0.0668, 0.5631, 0.5649], ["H", "4e", 0.0918, 0.1404, 0.4708], ["H", "4e", 0.1188, 0.1848, 0.8219], ["H", "4e", 0.2141, 0.7507, 0.4128], ["H", "4e", 0.2768, 0.2417, 0.4961], ["H", "4e", 0.42, 0.7313, 0.5022], ["H", "4e", 0.4022, 0.1302, 0.5095], ["H", "4e", 0.4397, 0.0987, 0.8167], ["H", "4e", 0.4671, 0.5905, 0.208], ["N", "4e", 0.3414, 0.1824, 0.4266], ["N", "4e", 0.504, 0.5351, 0.7665]], "relaxed_in": "r²SCAN+rVV10", "starting_structure": "a measured one from the Crystallography Open Database"}, "ground_state": {"method": "r²SCAN+rVV10", "program": "dft", "energy_above_hull_meV_per_atom": 105, "band_gap_eV": 3.53, "magnetic_order": "none"}, "notes_on_the_results": {"notes": ["With 2% less and more volume (steps of 0.02 in ln V), and the shape and atoms relaxed, the pressure changes by +0.26 and −0.21 GPa, which is a bulk modulus of 11.8 GPa. Each 1% of volume changes a by 0.34%, b by 0.32% and c by 0.34%, and the angles too.", "The r²SCAN+rVV10 gap changes by −20 meV when squeezed and by +18 meV when stretched, so dE/d ln V is 0.95 eV and dE/dP is −80.6 meV per GPa.", "The least direct gap changes by −19 meV when squeezed and by +16 meV when stretched, so its dE/d ln V is 0.89 eV and its dE/dP is −75.1 meV per GPa.", "A slope of under 1 eV in the volume is within the method's error, so even its sign is unsure.", "The remaining notes are on the crystal's structure and ground state.", "Its volume ends 8% smaller than in the measured structure from which it began. The calculation leaves out thermal and zero-point expansion."]}, "run_times": {"this_property": ["r²SCAN+rVV10 relaxation in a fixed cell, 9 runs (76 atoms, 75 k-points): from 16 s (1 step) to 2.3 min (9 steps) on 16 vCPUs, summing to 8.3 min.", "r²SCAN+rVV10 single point with band energies, 3 runs (76 atoms, 18 k-points, bands at 40 k-points): 12 to 28 s each on 16 vCPUs, summing to 63 s.", "Together these used 2.5 vCPU-hours."]}}